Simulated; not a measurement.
{"formula": "NaInGeTe4", "space_group": "I-4", "property": "band gap", "method": {"name": "HSE06, without phonons or spin–orbit coupling, but for the values that name the coupling", "program": "dft", "known_error": "In our tests on 150 semiconductors to which it gave 1 to 4 eV, HSE06 missed the measured gap by 0.3 eV on average, and was up to about 1 eV too narrow in ionic ones."}, "notes": ["HSE06's band edges were sought on its k-mesh, at points where the ground state's bands lie at or near their edges, and where its own levels pointed to a narrower gap. So a place that symmetry doesn't fix is usually taken from those bands, and is only rough.", "The change that spin–orbit coupling makes to the gap is from HSE06 made self-consistent with it.", "In our tests on 16 gaps under 4 eV, HSE06 with the coupling was 0.2 eV narrower than measured on average, and it can be 1 eV narrower in an ionic crystal.", "Coordinates of k are in the reciprocal axes of the conventional cell."], "structure": {"cell": {"a": 6.88, "c": 10.303}, "sites": [["Na", "2a", 0, 0, 0], ["In", "2c", 0, 0.5, 0.25], ["Ge", "2b", 0, 0, 0.5], ["Te", "8g", 0.2032, 0.2329, 0.6427]], "relaxed_in": "r²SCAN+rVV10", "starting_structure": "a calculated one, made by putting other elements into a structure from the Materials Project or the Crystallography Open Database and relaxing it with the learned potential PET-OMat"}, "values": {"band_gap_eV": 1.57, "gap_type": "indirect", "valence_top_at": "near k = (0.07, 0, 0)", "conduction_bottom_at": "zone-boundary point k = (0, 0, 1)", "least_direct_gap_eV": 1.95, "least_direct_gap_at": "near k = (0.07, 0, 1)", "band_gap_with_spin_orbit_eV": 1.32, "least_direct_gap_with_spin_orbit_eV": 1.83}, "ground_state": {"method": "r²SCAN+rVV10", "program": "dft", "energy_above_hull_meV_per_atom": 31, "band_gap_eV": 1.14, "band_gap_with_spin_orbit_eV": 0.92, "magnetic_order": "none"}, "run_times": {"this_property": ["HSE06 single point with band energies, 2 runs (7 atoms, bands at 3 k-points): 20 s (16 k-points) and 40 s (4×4×4 k-mesh) on 16 vCPUs (Intel Xeon).", "HSE06+SOC single point with band energies (7 atoms, 16 k-points, bands at 3 k-points): 1.9 min on 16 vCPUs (Intel Xeon).", "Together these used 47 vCPU-minutes."]}}